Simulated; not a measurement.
{"material": "amorphous SiO₂/largely crystalline HfO₂ with an oxide layer of 75% Tl and 25% La", "family": "dipole layers between amorphous silica and largely crystalline hafnia", "design": {"dopant": "Tl", "codopant": "La", "share": 25}, "added_cations_1e14_per_cm2": {"La": 1.81, "Tl": 5.44}, "method": "Learned potentials made this structure. NEP89 quenched the two films, and PET-MAD relaxed them, and then, with every mass set to 25 u, melted the middle of the stack at 5000 K, held it at 3200 K for 4.5 ps, cooled it to 1400 K in 9 ps and then to 100 K, and relaxed it. r²SCAN at 500 eV (PAW, Γ point, dipole correction) then relaxed it for up to 12 steps, towards 0.12 eV/Å. Atoms tagged 0 stayed where the potentials put them, and those tagged 2 moved as one body. The undoped stacks' and crystalline oxides' values were calculated beforehand in the DFT code, with the same PAW files. A threshold shift is the vacuum step of a blank, which is the same stack with a layer of HfO₂, less this stack's.", "check_against_measurements": "This method missed its check: for six elements, differences between mean shifts were 0.32 V off, where 0.25 was allowed and predicting no change gives 0.44. That supports a large change's direction, and not its size. The other quantities are unchecked. No measured shift was compared for Tl.", "limits": "There is no silicon channel, gate metal or fixed charge, and the layer was put at the interface by hand. The potentials have no explicit long-range electrostatics. PET-MAD's energies favour large dipoles more than r²SCAN's do, so it probably exaggerates differences between layers. The slab's free faces can set its gap. The melt's height is fixed by an assumed volume for each oxide, which the added thickness mostly repeats.", "note": "This is one small glass. Its step scatters from glass to glass by 0.6 to 1.2 V, depending on the layer, so only the mean of many is a prediction. A state's shares are as the DFT code divides it among the atoms, and another division would give other shares.", "zero_of_the_shifts": "The blank only adds HfO₂ to HfO₂, which should shift nothing, yet its vacuum step lies 0.26 ± 0.05 V from that of the stack with no layer, for an unknown cause. So the zero of these shifts is unsure by about that much, and those from the blank were mostly more negative than the measured ones.", "threshold_shift_of_all_cells_V": {"mean": -1.09, "standard_error": 0.087, "cells": 125, "mean_from_the_stack_with_no_layer": -0.82}, "r2SCAN": {"vacuum_step_hafnia_less_silica_eV": -0.844, "slab_gap_eV": 3.22, "highest_filled_state_shares": {"Si": 0.0, "O": 0.56, "Hf": 0.04, "Tl": 0.4, "La": 0.0}, "lowest_empty_state_shares": {"Si": 0.01, "O": 0.29, "Hf": 0.02, "Tl": 0.65, "La": 0.03}, "threshold_shift_V": -0.756, "largest_force_left_eV_per_angstrom": 0.191, "dopants": {"La": {"effective_coordination_number": 4.46, "oxygen_bond_angstrom": 2.365, "share_of_its_oxygens_on_Si": 0.62, "share_of_its_oxygens_on_Hf": 0.38}, "Tl": {"effective_coordination_number": 2.62, "oxygen_bond_angstrom": 2.552, "share_of_its_oxygens_on_Si": 0.36, "share_of_its_oxygens_on_Hf": 0.86}}, "Si_O_Si_bridges": 44, "oxygens_on_one_Si": 8, "O_O_bonds": 0}, "structure_from_the_learned_potentials": {"cell_angstrom": [10.5, 10.5, 29.0], "elements": "Si Si Si Si O Si O O O O O O O O Si O Si O O O O Si Si O Si O Si Si O Si O Si O O Si O O Si Si O Si O O O Si O Si O O O O O O O O Si O O O Si O O O O O O Si O O O Si O O O O Hf Hf Hf O O Hf O Hf O Hf O O Hf O O Hf Hf O O Hf Hf O O Hf Hf O O O O Hf O O Hf O Hf O O Hf O O O O O O O Hf O O O O Hf Hf O O O O O Hf Hf O O O O O O O O Hf Hf O O Tl O Tl O La Tl La Tl Tl Tl O O", "tags": "10110101010010101001100110010000001010010001110011011111001011010101111012222222211112211112212111111122111221212121221211121121221112221212222211111111111111", "positions_angstrom": [[5.408, 9.667, 12.529], [0.029, 0.477, 6.079], [4.266, 1.174, 10.798], [1.372, 1.098, 9.756], [0.359, 4.674, 5.44], [9.28, 2.528, 10.979], [9.82, 3.483, 7.462], [8.41, 1.188, 11.45], [0.684, 6.24, 7.65], [6.778, 9.496, 11.583], [0.181, 1.954, 5.428], [3.672, 9.9, 7.731], [10.184, 7.634, 9.882], [10.15, 7.222, 5.451], [4.421, 3.896, 9.356], [7.643, 7.976, 5.529], [10.303, 6.226, 9.019], [6.54, 6.491, 7.327], [8.519, 3.264, 5.159], [4.912, 0.037, 9.819], [1.394, 8.418, 11.905], [5.299, 6.483, 8.339], [2.772, 0.63, 7.13], [1.771, 4.225, 12.139], [8.188, 10.132, 11.092], [7.267, 3.893, 7.381], [9.726, 9.904, 8.6], [3.718, 4.875, 15.366], [4.418, 3.445, 7.83], [9.18, 8.419, 5.956], [9.658, 9.838, 5.28], [4.358, 3.107, 6.26], [4.987, 6.878, 5.248], [2.139, 1.494, 8.358], [2.041, 5.041, 10.824], [1.559, 10.446, 6.288], [4.164, 8.617, 12.155], [0.732, 6.16, 6.02], [6.57, 6.749, 5.739], [5.263, 7.994, 8.962], [3.713, 6.039, 5.911], [9.44, 8.628, 7.575], [3.912, 6.239, 7.515], [4.836, 2.655, 10.365], [4.249, 9.256, 9.072], [2.883, 6.426, 11.178], [8.556, 4.02, 8.336], [9.779, 0.637, 7.524], [4.836, 0.706, 12.261], [2.422, 5.309, 14.566], [2.232, 6.563, 5.518], [0.238, 2.083, 10.349], [5.371, 5.254, 9.445], [9.352, 9.244, 11.866], [8.434, 3.192, 9.722], [10.355, 7.967, 11.489], [7.074, 5.351, 5.088], [8.817, 5.601, 8.659], [9.337, 3.468, 12.261], [9.993, 3.36, 5.851], [0.614, 5.317, 10.08], [2.636, 1.048, 10.801], [3.708, 4.437, 5.563], [0.576, 10.167, 9.498], [3.584, 1.677, 6.171], [2.918, 4.258, 9.728], [7.146, 3.866, 5.757], [5.173, 4.862, 14.581], [2.954, 8.707, 9.857], [8.396, 9.957, 9.509], [2.874, 8.033, 11.314], [5.812, 2.971, 5.526], [0.73, 0.251, 20.31], [0.647, 6.651, 23.859], [7.651, 6.651, 23.852], [4.15, 0.032, 22.381], [5.899, 2.697, 23.482], [7.65, 0.034, 22.383], [5.9, 4.167, 22.089], [9.402, 6.696, 21.896], [9.399, 2.696, 23.488], [7.492, 8.007, 19.424], [2.302, 1.38, 19.601], [5.875, 5.74, 18.274], [9.326, 5.862, 16.462], [5.901, 6.695, 21.896], [9.4, 4.168, 22.098], [6.245, 5.911, 16.069], [2.235, 0.705, 17.795], [4.137, 5.517, 20.223], [7.798, 9.163, 17.579], [7.65, 5.282, 22.379], [7.646, 3.844, 23.909], [0.662, 5.432, 20.27], [0.65, 5.284, 22.384], [7.346, 4.229, 18.777], [2.622, 3.323, 19.079], [10.3, 6.97, 15.141], [0.793, 4.289, 18.525], [4.022, 4.577, 18.274], [6.852, 7.756, 16.38], [4.19, 5.992, 16.512], [2.396, 1.448, 21.899], [2.399, 9.42, 22.098], [9.418, 1.069, 19.768], [8.462, 9.828, 15.738], [7.58, 4.554, 16.805], [0.648, 0.034, 22.385], [5.902, 1.444, 21.899], [5.752, 7.048, 19.86], [2.396, 6.699, 21.901], [7.915, 2.424, 19.289], [4.15, 5.283, 22.38], [6.361, 0.081, 17.911], [4.151, 6.649, 23.854], [0.615, 7.927, 19.718], [9.399, 9.419, 22.093], [4.15, 3.842, 23.907], [5.509, 3.135, 18.79], [5.9, 9.417, 22.092], [6.045, 1.211, 19.537], [4.165, 0.641, 20.109], [7.554, 5.542, 20.302], [0.649, 1.402, 23.859], [9.334, 5.121, 18.577], [9.364, 6.866, 19.699], [2.4, 2.696, 23.485], [7.615, 0.157, 20.331], [7.648, 9.093, 23.909], [0.646, 9.094, 23.91], [9.286, 7.494, 17.702], [0.205, 2.45, 19.006], [2.378, 6.966, 19.862], [2.398, 7.947, 23.486], [4.15, 9.091, 23.908], [0.65, 3.844, 23.912], [7.906, 5.938, 14.77], [7.65, 1.402, 23.858], [4.067, 8.039, 19.581], [4.149, 1.4, 23.854], [2.4, 4.169, 22.095], [9.399, 1.448, 21.902], [5.9, 7.945, 23.482], [9.399, 7.946, 23.482], [3.584, 3.605, 16.412], [5.97, 9.418, 13.994], [3.471, 1.156, 15.907], [9.846, 6.801, 12.443], [0.997, 9.027, 17.549], [0.222, 4.445, 16.535], [0.24, 4.882, 13.596], [6.699, 4.376, 12.56], [8.305, 8.17, 14.174], [6.68, 0.999, 15.221], [10.187, 1.331, 16.284], [2.23, 7.761, 14.866], [2.276, 5.768, 18.251], [9.38, 10.356, 18.196]]}, "structure_after_r2SCAN": {"cell_angstrom": [10.5, 10.5, 29.0], "elements": "Si Si Si Si O Si O O O O O O O O Si O Si O O O O Si Si O Si O Si Si O Si O Si O O Si O O Si Si O Si O O O Si O Si O O O O O O O O Si O O O Si O O O O O O Si O O O Si O O O O Hf Hf Hf O O Hf O Hf O Hf O O Hf O O Hf Hf O O Hf Hf O O Hf Hf O O O O Hf O O Hf O Hf O O Hf O O O O O O O Hf O O O O Hf Hf O O O O O Hf Hf O O O O O O O O Hf Hf O O Tl O Tl O La Tl La Tl Tl Tl O O", "tags": "10110101010010101001100110010000001010010001110011011111001011010101111012222222211112211112212111111122111221212121221211121121221112221212222211111111111111", "positions_angstrom": [[5.384, 9.654, 12.497], [0.029, 0.477, 6.079], [4.242, 1.179, 10.804], [1.355, 1.094, 9.753], [0.359, 4.674, 5.44], [9.213, 2.478, 10.949], [9.82, 3.483, 7.462], [8.341, 1.152, 11.425], [0.684, 6.24, 7.65], [6.691, 9.487, 11.487], [0.181, 1.954, 5.428], [3.672, 9.9, 7.731], [10.15, 7.595, 9.941], [10.15, 7.222, 5.451], [4.422, 3.904, 9.358], [7.643, 7.976, 5.529], [10.301, 6.218, 9.03], [6.54, 6.491, 7.327], [8.519, 3.264, 5.159], [4.874, 0.052, 9.818], [1.336, 8.43, 11.921], [5.299, 6.483, 8.339], [2.772, 0.63, 7.13], [1.801, 4.339, 12.19], [8.131, 10.093, 11.076], [7.267, 3.893, 7.381], [9.726, 9.904, 8.6], [3.256, 4.252, 15.774], [4.418, 3.445, 7.83], [9.18, 8.419, 5.956], [9.658, 9.838, 5.28], [4.358, 3.107, 6.26], [4.987, 6.878, 5.248], [2.139, 1.494, 8.358], [2.042, 5.077, 10.824], [1.559, 10.446, 6.288], [4.112, 8.641, 12.156], [0.732, 6.16, 6.02], [6.57, 6.749, 5.739], [5.234, 7.994, 8.967], [3.713, 6.039, 5.911], [9.44, 8.628, 7.575], [3.912, 6.239, 7.515], [4.822, 2.659, 10.377], [4.223, 9.258, 9.082], [2.863, 6.475, 11.128], [8.556, 4.02, 8.336], [9.779, 0.637, 7.524], [4.821, 0.714, 12.271], [1.92, 4.498, 14.966], [2.232, 6.563, 5.518], [0.193, 2.052, 10.344], [5.377, 5.254, 9.438], [9.266, 9.214, 11.883], [8.404, 3.164, 9.694], [10.298, 7.96, 11.551], [7.074, 5.351, 5.088], [8.817, 5.601, 8.659], [9.263, 3.4, 12.24], [9.993, 3.36, 5.851], [0.607, 5.284, 10.072], [2.61, 1.071, 10.814], [3.708, 4.437, 5.563], [0.579, 10.155, 9.486], [3.584, 1.677, 6.171], [2.923, 4.267, 9.75], [7.146, 3.866, 5.757], [4.698, 4.447, 15.001], [2.913, 8.75, 9.865], [8.394, 9.935, 9.497], [2.815, 8.072, 11.322], [5.812, 2.971, 5.526], [0.075, -0.095, 20.684], [-0.016, 6.344, 24.237], [6.987, 6.344, 24.23], [3.487, -0.275, 22.76], [5.236, 2.39, 23.86], [6.986, -0.273, 22.761], [5.236, 3.86, 22.467], [8.738, 6.388, 22.274], [8.735, 2.389, 23.867], [6.845, 7.67, 19.816], [1.664, 1.002, 19.992], [5.214, 5.373, 18.648], [8.737, 5.451, 16.78], [5.237, 6.388, 22.274], [8.737, 3.86, 22.476], [5.58, 5.715, 16.523], [1.714, 0.359, 18.157], [3.492, 5.189, 20.607], [7.031, 8.816, 17.939], [6.987, 4.975, 22.757], [6.982, 3.537, 24.287], [0.026, 5.113, 20.68], [-0.013, 4.977, 22.763], [6.733, 3.898, 19.126], [1.988, 2.959, 19.507], [9.823, 6.404, 15.389], [0.149, 3.942, 18.992], [3.39, 4.169, 18.68], [5.691, 7.599, 17.03], [3.502, 5.519, 16.845], [1.733, 1.14, 22.277], [1.735, 9.113, 22.476], [8.764, 0.695, 20.093], [7.852, 9.238, 16.103], [6.964, 4.294, 17.148], [-0.016, -0.273, 22.763], [5.238, 1.137, 22.277], [5.075, 6.699, 20.224], [1.732, 6.391, 22.279], [7.31, 2.111, 19.667], [3.486, 4.976, 22.758], [5.666, -0.159, 18.314], [3.488, 6.342, 24.233], [-0.068, 7.557, 19.924], [8.735, 9.112, 22.471], [3.487, 3.535, 24.285], [4.9, 2.826, 19.28], [5.237, 9.109, 22.47], [5.406, 0.93, 19.991], [3.521, 0.288, 20.509], [6.892, 5.199, 20.667], [-0.014, 1.094, 24.238], [8.713, 4.798, 18.962], [8.663, 6.554, 20.044], [1.736, 2.389, 23.863], [6.958, -0.158, 20.719], [6.985, 8.786, 24.288], [-0.017, 8.787, 24.288], [8.49, 7.081, 17.949], [-0.391, 2.04, 19.295], [1.703, 6.626, 20.222], [1.735, 7.639, 23.864], [3.487, 8.784, 24.287], [-0.014, 3.537, 24.29], [7.238, 5.961, 15.276], [6.986, 1.094, 24.236], [3.393, 7.684, 19.932], [3.485, 1.093, 24.232], [1.736, 3.862, 22.474], [8.736, 1.14, 22.28], [5.236, 7.638, 23.86], [8.735, 7.638, 23.86], [3.246, 3.05, 16.88], [5.996, 9.343, 13.931], [3.581, 0.275, 16.719], [9.817, 6.829, 12.575], [0.095, 8.757, 17.747], [-0.364, 3.997, 17.014], [0.082, 4.732, 13.562], [6.108, 3.658, 13.134], [8.106, 7.861, 14.335], [6.68, 0.7, 15.408], [10.425, 1.42, 16.678], [1.837, 7.13, 15.512], [1.64, 5.39, 18.637], [8.67, 9.939, 18.595]]}, "run_times": ["melt and quench of 2 cells with the learned potential PET-MAD, 64 runs (158 atoms): 2,806 to 4,915 s each on 4 vCPUs (AMD EPYC, Intel Xeon).", "r²SCAN relaxation, 125 runs (158 atoms): 82 to 870 s each on 16 vCPUs (AMD EPYC, Intel Xeon).", "HSE06 single point, 4 runs (158 atoms): 416 to 994 s each on 16 vCPUs (AMD EPYC, Intel Xeon)."]}